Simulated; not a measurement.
{"material": "amorphous C₅₀Si₂₆H₂₄ at 2.447 g/cm³", "family": "covalent amorphous films", "design": {"base": "C", "second": "H", "second_percent": 24, "third": "Si", "third_percent": 26, "fourth": null, "fourth_percent": 0, "packing": 98}, "nominal_atomic_percent": {"C": 50.0, "H": 24.0, "Si": 26.0}, "method": "One cell of this glass, which learned potentials quenched from the melt and DFT then relaxed. One cell's values scatter about the glass's. Springs hindered gas molecules from forming while it was hot, and where there is Si they also hinder any O from bonding to C or H. The density is an input. So fast a quench leaves far more dangling bonds than a real film has, and the composition may really crystallise or unmix. VASP then calculated the cells in r²SCAN+rVV10 at one k-point, without spin. A cell counts as relaxed if no force is over 0.15 eV/Å. A learned potential proposes how the ions follow a strain or a field, and directions in which it slides are pinned. That can leave one cell's modulus a fifth too high. The moduli are Voigt's averages, an upper bound. Neighbours are counted within 0.4 Å of the sum of their covalent radii but not across four-membered rings, and their means are over the atoms other than hydrogen. The mean bond length averages each kind of bond's median, and leaves out bonds to hydrogen. The formation energy is from the elements' crystals and molecules, whose runs had their own cutoff and k-meshes, with no correction. The electrons' responses are plain r²SCAN's. The spectrum is of independent electrons on a finer mesh, with the empty bands raised by HSE06's shift. The index is at 633 nm, from ε∞ in a finite field, with that spectrum's dispersion. A defect's absorption can pull a cell's index below √ε∞.", "check_against_measurements": {"summary": "Against measurements on deposited films, at their measured densities, this method's mean error, and its root-mean-square error in a change, were: Young's modulus 15% high and 31% (9 cases, and 4 with no value); index 31% high and 76% (10 cases, and 7 with no value); dielectric constant κ 4% low and 23% (13 cases, and 1 with no value). Over amorphous materials of all sorts, they were 1% high and 2% for 50 bond lengths, and 1% high and 13% for 53 coordination numbers. The index did no better than predicting no change. No formation energy or thermal conductivity was compared.", "properties": {"Young's modulus": {"bar": "missed, with an error in a change of 31%, against a bar of 22% and 143% for predicting no change", "least_change_taken_as_resolved": "37%"}, "dielectric constant κ": {"bar": "missed, with an error in a change of 23%, against a bar of 15% and 40% for predicting no change", "least_change_taken_as_resolved": "27%"}, "mean bond length": {"bar": "missed, with an error in a change of 2.7% among films, against a bar of 2% and 22% for predicting no change", "least_change_taken_as_resolved": "4%"}, "mean coordination number": {"bar": "missed, with an error in a change of 13% (15% among films), against a bar of 10% and 69% for predicting no change", "least_change_taken_as_resolved": "17%"}}, "failed": {"refractive index": "an error in a change of 76%, against a bar of 3.5% and 18% for predicting no change"}}, "atoms_in_the_cell": {"C": 59, "H": 28, "Si": 31}, "density_g_per_cm3": 2.447, "youngs_modulus_gpa": 222.053, "mean_coordination": 3.933, "mean_bond_length_angstrom": 1.809, "formation_energy_ev_per_atom": 0.149, "pressure_gpa": 0.954, "bulk_modulus_gpa": 128.267, "shear_modulus_gpa": 91.646, "electronic_dielectric_constant": 5.551, "hse06_gap_between_levels_at_gamma_ev": 2.043, "failures": [], "structure_from_the_learned_potential": {"cubic_cell_side_angstrom": 10.294, "positions_angstrom": {"C": [[1.889, 6.075, 2.269], [1.72, 8.639, 7.395], [9.922, 3.752, 8.434], [8.41, 1.807, 9.889], [6.312, 9.835, 7.773], [1.478, 0.437, 3.581], [1.194, 1.975, 6.419], [2.781, 7.86, 0.447], [2.196, 2.174, 9.355], [2.727, 9.189, 0.234], [3.877, 6.256, 4.168], [6.802, 5.09, 7.007], [10.246, 8.216, 3.287], [6.588, 7.171, 0.73], [0.591, 2.124, 1.381], [3.969, 9.98, 10.229], [9.499, 0.941, 9.056], [9.666, 5.29, 8.112], [4.918, 3.106, 4.364], [1.376, 9.756, 0.489], [4.446, 7.044, 7.832], [1.969, 5.498, 9.425], [3.451, 8.418, 5.72], [3.998, 7.079, 0.627], [5.24, 9.379, 0.659], [5.225, 1.828, 9.365], [3.209, 4.421, 6.429], [1.061, 7.387, 6.764], [9.386, 5.346, 2.846], [3.454, 0.318, 7.099], [8.092, 2.547, 2.371], [6.976, 3.682, 7.672], [9.972, 7.15, 0.38], [2.51, 9.488, 6.421], [7.538, 7.824, 1.869], [9.148, 9.767, 8.95], [2.865, 7.218, 4.888], [9.657, 10.164, 5.758], [4.431, 7.719, 6.665], [6.795, 7.801, 3.26], [8.898, 1.206, 6.058], [3.538, 2.336, 1.77], [5.305, 4.734, 2.118], [7.718, 9.384, 1.51], [6.7, 1.867, 2.094], [7.663, 7.871, 4.538], [1.865, 3.582, 3.85], [7.947, 4.725, 0.165], [1.87, 5.043, 6.37], [4.957, 8.87, 2.046], [3.747, 3.448, 7.259], [5.232, 7.873, 0.887], [0.395, 3.637, 1.107], [5.224, 4.981, 9.392], [9.146, 9.935, 1.362], [6.687, 9.821, 0.368], [5.847, 8.997, 3.236], [1.709, 6.497, 5.608], [7.225, 7.293, 9.464]], "H": [[8.919, 1.837, 5.165], [5.911, 5.076, 2.971], [8.167, 6.929, 4.762], [8.339, 2.566, 3.434], [8.904, 5.264, 3.818], [6.211, 9.266, 6.857], [9.831, 3.926, 5.362], [7.647, 5.413, 6.406], [7.001, 8.088, 5.377], [9.128, 5.435, 7.181], [7.226, 2.952, 6.897], [4.604, 2.212, 4.91], [0.018, 7.613, 6.524], [5.842, 3.453, 4.835], [6.786, 0.484, 7.495], [5.26, 9.037, 4.141], [0.907, 9.189, 7.874], [3.899, 8.927, 2.286], [4.051, 8.993, 5.027], [2.389, 8.335, 8.199], [4.115, 0.625, 6.273], [4.889, 6.388, 4.554], [5.402, 7.708, 6.164], [7.85, 1.015, 6.267], [3.214, 3.336, 1.42], [6.217, 6.883, 3.294], [9.578, 9.541, 6.66], [5.962, 5.027, 6.304]], "Si": [[6.086, 6.265, 8.312], [1.074, 5.873, 7.828], [1.43, 6.631, 0.55], [0.886, 4.635, 2.642], [3.787, 6.003, 2.272], [10.056, 8.98, 10.278], [9.919, 2.02, 7.448], [1.351, 7.118, 3.79], [8.863, 4.098, 1.588], [0.984, 3.569, 5.481], [0.579, 9.722, 2.372], [3.697, 1.585, 0.102], [9.262, 7.09, 2.129], [8.917, 9.254, 4.309], [3.551, 4.352, 4.587], [9.184, 1.475, 1.332], [8.775, 6.192, 9.606], [4.699, 0.131, 8.488], [7.43, 9.13, 9.067], [6.692, 1.354, 0.184], [1.155, 3.788, 9.669], [5.155, 2.887, 2.55], [8.241, 3.471, 9.132], [3.757, 6.061, 9.316], [1.922, 1.967, 2.764], [1.206, 0.316, 5.381], [5.262, 3.405, 8.4], [7.101, 0.098, 3.001], [2.629, 1.979, 7.545], [0.913, 1.12, 10.115], [6.234, 5.276, 0.616]]}}, "structure_relaxed_by_dft": {"cubic_cell_side_angstrom": 10.294, "positions_angstrom": {"C": [[1.908, 6.061, 2.298], [1.718, 8.622, 7.43], [9.928, 3.724, 8.454], [8.383, 1.86, 9.92], [6.357, 9.874, 7.733], [1.706, 0.439, 3.658], [1.166, 1.956, 6.451], [2.764, 7.831, 0.423], [2.166, 2.146, 9.406], [2.725, 9.157, 0.211], [3.89, 6.292, 4.158], [6.818, 5.094, 6.953], [10.28, 8.296, 3.188], [6.549, 7.155, 0.703], [0.578, 2.1, 1.47], [3.933, 9.97, 10.217], [9.491, 0.993, 9.143], [9.647, 5.266, 8.118], [4.929, 3.119, 4.369], [1.401, 9.754, 0.553], [4.449, 7.041, 7.814], [1.971, 5.445, 9.437], [3.44, 8.443, 5.731], [3.981, 7.035, 0.593], [5.155, 9.354, 0.656], [5.205, 1.828, 9.332], [3.209, 4.433, 6.403], [1.046, 7.376, 6.787], [9.379, 5.366, 2.874], [3.437, 0.349, 7.111], [8.068, 2.531, 2.404], [7.023, 3.687, 7.634], [9.994, 7.049, 0.379], [2.497, 9.491, 6.456], [7.502, 7.81, 1.808], [9.042, 9.849, 9.41], [2.857, 7.247, 4.9], [9.67, 10.182, 5.702], [4.438, 7.775, 6.671], [6.807, 7.789, 3.228], [8.882, 1.2, 6.042], [3.542, 2.359, 1.764], [5.304, 4.73, 2.112], [7.608, 9.363, 1.395], [6.671, 1.845, 2.091], [7.719, 7.9, 4.481], [1.878, 3.584, 3.887], [7.933, 4.731, 0.181], [1.829, 5.021, 6.366], [4.933, 8.841, 2.054], [3.706, 3.466, 7.272], [5.199, 7.864, 0.866], [0.379, 3.625, 1.155], [5.227, 4.936, 9.346], [8.929, 9.899, 0.914], [6.553, 9.807, 0.34], [5.854, 8.982, 3.228], [1.688, 6.492, 5.616], [7.204, 7.273, 9.434]], "H": [[8.942, 1.886, 5.189], [5.937, 5.079, 2.95], [8.241, 6.968, 4.722], [8.293, 2.559, 3.476], [8.875, 5.304, 3.841], [6.295, 9.387, 6.764], [9.807, 3.883, 5.355], [7.665, 5.451, 6.364], [7.069, 8.121, 5.336], [9.151, 5.406, 7.161], [7.33, 2.958, 6.873], [4.585, 2.23, 4.911], [0.003, 7.612, 6.541], [5.863, 3.453, 4.84], [6.825, 0.56, 7.581], [5.298, 9.023, 4.158], [0.914, 9.183, 7.931], [3.881, 8.854, 2.336], [4.016, 9.042, 5.027], [2.402, 8.312, 8.222], [4.066, 0.689, 6.264], [4.896, 6.42, 4.576], [5.421, 7.832, 6.192], [7.822, 0.99, 6.185], [3.212, 3.357, 1.402], [6.234, 6.866, 3.305], [9.576, 9.496, 6.559], [5.989, 5.009, 6.231]], "Si": [[6.083, 6.239, 8.274], [1.062, 5.831, 7.848], [1.456, 6.562, 0.566], [0.883, 4.633, 2.68], [3.802, 6.017, 2.266], [10.168, 8.836, 0.088], [9.884, 1.986, 7.482], [1.341, 7.124, 3.812], [8.842, 4.094, 1.615], [0.965, 3.554, 5.512], [1.022, 9.663, 2.455], [3.687, 1.584, 0.097], [9.249, 7.094, 2.098], [8.946, 9.307, 4.213], [3.589, 4.407, 4.592], [9.149, 1.467, 1.334], [8.745, 6.173, 9.591], [4.709, 0.136, 8.466], [7.345, 9.11, 9.094], [6.657, 1.349, 0.165], [1.138, 3.756, 9.709], [5.154, 2.893, 2.554], [8.234, 3.498, 9.141], [3.755, 6.018, 9.293], [1.974, 2.007, 2.784], [1.245, 0.324, 5.439], [5.295, 3.377, 8.312], [7.102, 0.078, 2.914], [2.588, 2.017, 7.608], [0.905, 1.123, 10.19], [6.209, 5.265, 0.587]]}}, "run_times": ["melt and quenches on learned NEPs in LAMMPS, and an anneal on PET-MAD-S 1.6, 6 runs (116 to 124 atoms): 7,517 to 8,148 s each on 4 vCPUs (AMD EPYC).", "r²SCAN+rVV10 relaxation in VASP, 6 runs (116 to 124 atoms): 364 to 1,250 s each on 16 vCPUs (AMD EPYC, Intel Xeon).", "r²SCAN response to a field in VASP (118 atoms): 784 s on 16 vCPUs (AMD EPYC).", "r²SCAN+rVV10 force constants in VASP (118 atoms): 887 s on 16 vCPUs (AMD EPYC).", "r²SCAN+rVV10 elastic constants in VASP, 6 runs (116 to 124 atoms): 775 to 1,380 s each on 16 vCPUs (AMD EPYC, Intel Xeon).", "HSE06 levels in VASP, 4 runs (118 to 124 atoms): 78 to 185 s each on 16 vCPUs (AMD EPYC).", "r²SCAN optical spectrum in VASP, 4 runs (118 to 124 atoms): 291 to 917 s each on 16 vCPUs (AMD EPYC).", "r²SCAN response to a field in VASP, with no result, 3 runs: 64 to 91 s each on 16 vCPUs (AMD EPYC, Intel Xeon)."]}